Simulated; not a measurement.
{"formula": "MgAu5", "space_group": "C2/m", "property": "orbital make-up of the electronic states", "method": {"name": "r²SCAN, with Löwdin's projections of the states", "program": "our DFT code", "known_error": "In our tests on 61 crystals, our DFT code and VASP agreed within 0.05 eV on a centre and 1 point on a share nine times in ten, but another choice of orbitals often changes a share by 10 to 60% of itself, and typically moves a centre by 0.1 eV, or by 0.3 for an early metal's d and 0.7 for a metal's p."}, "notes": ["Our DFT code projects the states on free atoms' orbitals, made orthogonal by Löwdin's method, and our own script averages over energy, so counts and shares are approximate.", "A shell's centre is the mean energy of the middle 80% of its filled states, over all its element's atoms, and its marks are the means around their 10% and 90% points. Its count includes its share of the bonds, so a formally empty shell has one too.", "Energies are from the Fermi level, and states are counted down to −12 eV. A shell may have gaps between its marks, so its centre is a mean and needn't be a level. Weight in a distant band can pull a mark far out, and the centre too.", "Densities of states are of both spins, and are converged to about 5%, except beside narrow peaks and in dips. Those at the Fermi level are averaged over about 0.1 eV, so beside a steep edge they take in its tail.", "These states are calculated without spin–orbit coupling, which would split Au 5d."], "caution": "Some of these results are doubtful; see the notes after them.", "values": {"filled_shells": {"Au 5d": {"electrons_per_atom": 9.8, "centre_eV": -4.59, "lower_mark_eV": -6.5, "upper_mark_eV": -2.7}}, "states_at_the_fermi_level_per_eV_per_atom": 0.28, "mean_states_per_eV_per_atom_in_ranges_from_the_fermi_level": {"−1.5 to 0 eV": 0.26, "−0.3 to 0 eV": 0.3, "0 to 0.3 eV": 0.27, "0 to 1.5 eV": 0.27}, "shares_at_the_fermi_level_percent": {"Au 5d": 25, "the rest": 75}, "states_at_the_fermi_level_per_eV_per_atom_of_its_element": {"Au 5d": 0.084}}, "structure": {"cell": {"a": 9.344, "b": 4.073, "c": 5.787, "beta": 108.72}, "sites": [["Mg", "2a", 0, 0, 0], ["Au", "2c", 0, 0, 0.5], ["Au", "4i", 0.3339, 0, 0.1648], ["Au", "4i", 0.3385, 0, 0.6732]], "relaxed_in": "r²SCAN", "starting_structure": "a calculated one from the Alexandria database"}, "ground_state": {"method": "r²SCAN", "program": "our DFT code", "energy_above_hull_meV_per_atom": 11, "magnetic_order": "none"}, "notes_on_the_results": {"notes": ["Within 1.5 eV of the Fermi level the density of states, per eV and atom and averaged over about 0.1 eV, is highest (0.31) at −0.25 eV. Within 1.5 eV of the Fermi level it is lowest (0.23) at −0.85 eV.", "The rest of the states lies in shells that aren't named, such as most elements' outer s, or in no orbital, as between the atoms. At the Fermi level it is so large that the named shells are a poor description. Most metals' empty p shells aren't projected on, so their neighbours' counts and shares take in part of that weight.", "The remaining notes are on the crystal's structure and ground state.", "Another structure of this formula, one from Alexandria in space group Cmmm, lies 7 meV per atom below the crystal."]}, "run_times": {"this_property": ["Our DFT code, r²SCAN single point with density of states (6 atoms, 700 k-points, 3,888-point k-mesh for the density of states): 31 s on 16 vCPUs (AMD EPYC)."]}}